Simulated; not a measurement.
{"formula": "NaLuAs2O7", "space_group": "C2", "property": "effective masses", "method": {"name": "r²SCAN without spin–orbit coupling or phonons, as the bare bands' conductivity masses, averaged over each edge's carriers at 300 K", "program": "The DFT code and BoltzTraP2 26.3.1", "known_error": "We have no test on bands as narrow as its holes', whose masses depend strongly on the functional, and whose real carriers often hop as small polarons, while in our tests the electrons' masses of 12 semiconductors were 8% off HSE06's."}, "notes": ["A carrier's mass is the harmonic mean over directions.", "The distance to the next band is the least at one k-point, among the states within 0.1 eV of the edge.", "r²SCAN puts lutetium's filled 4f level too high, so it may form the valence top here or mix into it, where a real crystal's doesn't.", "Coordinates of k are in the reciprocal axes of the conventional cell.", "The remaining notes are on the crystal's structure and ground state.", "The gap in r²SCAN is typically 20 to 30% too narrow, by our tests."], "values": {"electron_mass_mₑ": 0.49, "electron_masses_by_direction_mₑ": {"at 3° from [10−1]": 0.41, "at 23° from [101]": 0.51, "along b": 0.56}, "electron_density_of_states_mass_mₑ": 0.48, "effective_density_of_conduction_states_at_300_K_per_cm3": 8.3e+18, "conduction_bottom_at": "Γ", "distance_to_the_next_conduction_band_eV": 2.56, "hole_mass_mₑ": 5.5, "hole_masses_by_direction_mₑ": {"at 2° from the normal to the ab plane": 4.5, "at 2° from a": 5.9, "along b": 6.4}, "hole_density_of_states_mass_mₑ": 7.2, "effective_density_of_valence_states_at_300_K_per_cm3": 4.8e+20, "valence_top_at": "zone-boundary point k = (0, 0, 0.5)", "distance_to_the_next_valence_band_eV": 0.02}, "structure": {"cell": {"a": 7.07, "b": 9.025, "c": 4.923, "beta": 102.11}, "sites": [["Na", "2a", 0, 0, 0], ["Lu", "2a", 0, 0.6154, 0], ["As", "4c", 0.213, 0.2869, 0.4144], ["O", "2b", 0, 0.2188, 0.5], ["O", "4c", 0.1268, 0.7981, 0.2852], ["O", "4c", 0.1761, 0.4493, 0.2528], ["O", "4c", 0.2444, 0.6507, 0.7949]], "relaxed_in": "r²SCAN", "starting_structure": "a calculated one from the Open Quantum Materials Database"}, "ground_state": {"method": "r²SCAN", "program": "dft", "energy_above_hull_meV_per_atom": 5, "magnetic_order": "none"}, "run_times": {"this_property": ["r²SCAN single point with band energies (11 atoms, 60 k-points, bands at 109 k-points): 26 s on 4 vCPUs (Intel Xeon).", "r²SCAN single point with band energies, 4 runs (11 atoms, 60 k-points): from 14 s (bands at 141 k-points) to 30 s (bands at 299 k-points) on 16 vCPUs (Intel Xeon), summing to 91 s.", "BoltzTraP2, band interpolation and Boltzmann transport (11 atoms, 6 bands, 513 irreducible k-points): 8 s on 4 vCPUs (AMD EPYC).", "Together these used 27 vCPU-minutes."]}}